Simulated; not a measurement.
{"formula": "C18H26", "space_group": "P-1", "property": "electric field gradients and quadrupole couplings", "method": {"name": "r²SCAN+rVV10", "program": "dft", "known_error": "In our tests on 74 crystals, 83 quadrupole couplings of various elements lay typically 10% from the measured ones, and within 25% four times in five, though small ones can be far off."}, "notes": ["The gradients are for atoms at rest. Vzz is the tensor's principal value of largest size. A coupling is the size of eQVzz/h, for the isotope's tabulated quadrupole moment Q (Stone, IAEA, INDC(NDS)-0833, 2021). A site's number counts its element's sites in the structure's order.", "Our tests had no ²H. Where water or a CH₃, NH₃ or NH₄ group turns, a measured coupling is an average, and can be far smaller.", "The remaining notes are on the crystal's structure and ground state.", "In a crystal of molecules, the gap in r²SCAN+rVV10 was typically 35 to 45% narrower than by G₀W₀ in our tests."], "caution": "Some of these results are doubtful; see the notes after them.", "values": {"sites": {"C1": {"Vzz_1e21_V_per_m2": 0.91, "asymmetry": 0.14}, "C2": {"Vzz_1e21_V_per_m2": 0.65, "asymmetry": 0.69}, "C3": {"Vzz_1e21_V_per_m2": 2.28, "asymmetry": 0.58}, "C4": {"Vzz_1e21_V_per_m2": 2.76, "asymmetry": 0.55}, "C5": {"Vzz_1e21_V_per_m2": 1.79, "asymmetry": 0.91}, "C6": {"Vzz_1e21_V_per_m2": 1.72, "asymmetry": 0.82}, "C7": {"Vzz_1e21_V_per_m2": 0.46, "asymmetry": 0.48}, "C8": {"Vzz_1e21_V_per_m2": 0.46, "asymmetry": 0.77}, "C9": {"Vzz_1e21_V_per_m2": 0.44, "asymmetry": 0.75}, "H1": {"Vzz_1e21_V_per_m2": 2.82, "asymmetry": 0.03, "Vzz_axis": "towards a neighbouring C", "isotope": "2H", "quadrupole_coupling_size_MHz": 0.195, "highest_NQR_line_MHz": 0.148}, "H2": {"Vzz_1e21_V_per_m2": 2.83, "asymmetry": 0.03, "Vzz_axis": "towards a neighbouring C", "isotope": "2H", "quadrupole_coupling_size_MHz": 0.196, "highest_NQR_line_MHz": 0.148}, "H3": {"Vzz_1e21_V_per_m2": 2.8, "asymmetry": 0.03, "Vzz_axis": "towards a neighbouring C", "isotope": "2H", "quadrupole_coupling_size_MHz": 0.194, "highest_NQR_line_MHz": 0.147}, "H4": {"Vzz_1e21_V_per_m2": 2.75, "asymmetry": 0.03, "Vzz_axis": "towards a neighbouring C", "isotope": "2H", "quadrupole_coupling_size_MHz": 0.19, "highest_NQR_line_MHz": 0.144}, "H5": {"Vzz_1e21_V_per_m2": 2.71, "asymmetry": 0.02, "Vzz_axis": "towards a neighbouring C", "isotope": "2H", "quadrupole_coupling_size_MHz": 0.187, "highest_NQR_line_MHz": 0.141}, "H6": {"Vzz_1e21_V_per_m2": 2.73, "asymmetry": 0.02, "Vzz_axis": "towards a neighbouring C", "isotope": "2H", "quadrupole_coupling_size_MHz": 0.189, "highest_NQR_line_MHz": 0.143}, "H7": {"Vzz_1e21_V_per_m2": 2.75, "asymmetry": 0.03, "Vzz_axis": "towards a neighbouring C", "isotope": "2H", "quadrupole_coupling_size_MHz": 0.19, "highest_NQR_line_MHz": 0.144}, "H8": {"Vzz_1e21_V_per_m2": 3.01, "asymmetry": 0.07, "Vzz_axis": "towards a neighbouring C", "isotope": "2H", "quadrupole_coupling_size_MHz": 0.208, "highest_NQR_line_MHz": 0.16}, "H9": {"Vzz_1e21_V_per_m2": 2.83, "asymmetry": 0.03, "Vzz_axis": "towards a neighbouring C", "isotope": "2H", "quadrupole_coupling_size_MHz": 0.195, "highest_NQR_line_MHz": 0.148}, "H10": {"Vzz_1e21_V_per_m2": 2.8, "asymmetry": 0.03, "Vzz_axis": "towards a neighbouring C", "isotope": "2H", "quadrupole_coupling_size_MHz": 0.194, "highest_NQR_line_MHz": 0.147}, "H11": {"Vzz_1e21_V_per_m2": 2.78, "asymmetry": 0.02, "Vzz_axis": "towards a neighbouring C", "isotope": "2H", "quadrupole_coupling_size_MHz": 0.192, "highest_NQR_line_MHz": 0.145}, "H12": {"Vzz_1e21_V_per_m2": 2.81, "asymmetry": 0.02, "Vzz_axis": "towards a neighbouring C", "isotope": "2H", "quadrupole_coupling_size_MHz": 0.194, "highest_NQR_line_MHz": 0.147}, "H13": {"Vzz_1e21_V_per_m2": 2.8, "asymmetry": 0.03, "Vzz_axis": "towards a neighbouring C", "isotope": "2H", "quadrupole_coupling_size_MHz": 0.193, "highest_NQR_line_MHz": 0.146}}}, "structure": {"cell": {"a": 6.779, "b": 7.412, "c": 8.256, "alpha": 64.69, "beta": 68.41, "gamma": 69.19}, "sites": [["C", "2i", -0.0105, 0.2653, 0.0058], ["C", "2i", -0.0009, 0.1107, 0.9234], ["C", "2i", 0.1075, 0.7729, 0.3523], ["C", "2i", 0.1323, 0.1776, 0.6025], ["C", "2i", 0.1891, 0.8075, 0.1681], ["C", "2i", 0.1948, 0.1094, 0.7596], ["C", "2i", 0.229, 0.6892, 0.4971], ["C", "2i", 0.2721, 0.2128, 0.4092], ["C", "2i", 0.4229, 0.7474, 0.0715], ["H", "2i", -0.0053, 0.4156, 0.898], ["H", "2i", 0.1267, 0.216, 0.066], ["H", "2i", 0.1608, 0.7183, 0.8852], ["H", "2i", 0.1684, 0.7866, 0.5826], ["H", "2i", 0.2069, 0.5355, 0.5911], ["H", "2i", 0.2278, 0.374, 0.3229], ["H", "2i", 0.2503, 0.1215, 0.3447], ["H", "2i", 0.3612, 0.0654, 0.7689], ["H", "2i", 0.4035, 0.6795, 0.4375], ["H", "2i", 0.4447, 0.1743, 0.4043], ["H", "2i", 0.4413, 0.6709, 0.9773], ["H", "2i", 0.4994, 0.8769, -0.014], ["H", "2i", 0.5198, 0.6418, 0.1704]], "relaxed_in": "r²SCAN+rVV10", "starting_structure": "a measured one from the Crystallography Open Database"}, "ground_state": {"method": "r²SCAN+rVV10", "program": "dft", "energy_above_hull_meV_per_atom": 113, "magnetic_order": "none"}, "notes_on_the_results": {"notes": ["Where the asymmetry is near 1, Vzz's sign and axis say little.", "The remaining notes are on the crystal's structure and ground state.", "Its volume ends 7% smaller than in the measured structure from which it began. The calculation leaves out thermal and zero-point expansion."]}, "run_times": {"this_property": ["r²SCAN+rVV10 single point with electric field gradients (44 atoms, 144 k-points): 12 s on 16 vCPUs (AMD EPYC)."]}}